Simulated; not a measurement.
{"formula": "Cs2HgPb", "space_group": "Cmcm", "property": "lattice thermal conductivity", "of": {"temperature_K": 300}, "method": {"name": "the phonons' Boltzmann equation with three-phonon, four-phonon and isotope scattering, and wave-like tunnelling between branches, on forces from r²SCAN", "program": "The DFT code, phono3py 4.13 and FourPhonon 1.3, with our own scripts for the force constants", "known_error": "In our tests near 300 K, some in PBEsol, crystals that were too anharmonic for this method or had imaginary modes came out at 0.3 to 4 times the measured value."}, "notes": ["The crystal is taken as perfectly ordered, and any mixing of its elements on one kind of site, as in a solid solution, would usually lower the conductivity, and greatly if their masses differ widely.", "Wavevectors q are in the reciprocal axes of the conventional cell.", "The vibrations are calculated without spin–orbit coupling, which can shift them with such heavy atoms.", "The remaining notes are on the crystal's structure and ground state.", "Without spin–orbit coupling, the gap in r²SCAN of a compound of Pb, Bi or Po can be far wider than the real one, as it is in PbTe and Bi₂Te₃."], "caution": "Some of these results are doubtful; see the notes after them.", "values": {"conductivity_W_per_m_K": null}, "structure": {"cell": {"a": 12.171, "b": 8.558, "c": 7.379}, "sites": [["Cs", "8g", 0.1663, 0.3321, 0.25], ["Hg", "4a", 0, 0, 0], ["Pb", "4c", 0, 0.745, 0.25]], "relaxed_in": "r²SCAN", "starting_structure": "a calculated one from the Open Quantum Materials Database"}, "ground_state": {"method": "r²SCAN", "program": "dft", "energy_above_hull_meV_per_atom": 0, "magnetic_order": "none"}, "notes_on_the_results": {"notes": ["The conductivity isn't settled, since in displacements as large as thermal motion's at 300 K the cubic forces are 32.8% of the harmonic ones, and we trust force constants of the lattice at rest only up to 30%. Its phonons' widths are on average 6.9% of their frequencies. The fitted force constants give no imaginary phonon.", "The solution itself came to 0.27 W/(m K), as a mean over directions. That and the figures below may be far off, and count as no values. In our tests, crystals that were too anharmonic mostly came out at 0.4 to 0.9 times their measured conductivities, but CuI at 4 times. The force constants were fitted to the forces in 140 randomly displaced supercells, with Born charges found by perturbation theory with r²SCAN.", "By direction, the solution came to 0.30 W/(m K) along a, 0.22 along b and 0.29 along c.", "The heat capacity is 0.86 MJ/(m³ K). In displacements as large as classical thermal motion's, the cubic forces are 33% of the harmonic ones. The strongest bonds set that figure, which says little of a loosely held atom. Over all the modes, most of which carry little heat, the phonons' widths are on average 6.9% of their frequencies. Four-phonon collisions make 19% of the scattering of those that carry the heat.", "Half of the heat is carried by phonons below 16 cm⁻¹, and nine tenths below 46, in a spectrum that reaches 135 and whose widest gap runs from 85 to 111. Half is carried by free paths of over 5.5 nm, in modes that hold 2.3% of the heat capacity. Half is carried by phonons that are faster than 0.84 km/s, and half by those that live longer than 6.0 ps. These medians follow whichever modes still carry the heat, so more scattering can raise them.", "By frequency, in steps of 10 cm⁻¹ from zero, the shares of the heat are 27, 34, 14, 9, 8, 1, 1 and 1%, with 5% above 80. By branch, counted from the lowest at each wavevector, the first 6 carry 22, 24, 21, 4, 3 and 2%, and the other 18 together 24%.", "These are the 8 modes with the largest shares of the heat on this mesh of 1,386 wavevectors, each with its number of equivalent wavevectors, its frequency, speed and lifetime, and their joint share: branch 2 at q = (1/7, 1/9, 1/11), ×8, 8 cm⁻¹, 1.4 km/s, 24 ps, 1.8%; branch 3 at q = (1/7, 1/9, 1/11), ×8, 12 cm⁻¹, 1.7 km/s, 15 ps, 1.7%; branch 3 at q = (1/7, 0, 0), ×2, 7 cm⁻¹, 1.8 km/s, 38 ps, 1.6%; branch 2 at q = (0, 0, 1/11), ×2, 5 cm⁻¹, 1.1 km/s, 83 ps, 1.5%; branch 3 at q = (0, 1/9, 1/11), ×4, 11 cm⁻¹, 1.8 km/s, 18 ps, 1.4%; branch 3 at q = (1/7, 0, 1/11), ×4, 9 cm⁻¹, 1.5 km/s, 25 ps, 1.4%; branch 3 at q = (0, 1/9, 0), ×2, 8 cm⁻¹, 1.8 km/s, 28 ps, 1.3%; branch 2 at q = (0, 1/9, 0), ×2, 5 cm⁻¹, 1.2 km/s, 62 ps, 1.2%. The modes nearest Γ also stand for the longer waves that the mesh misses, so their shares, and those of the lowest frequencies, depend on the mesh. The four-phonon rates are sampled at random, so the lifetime and share of a mode that is scattered mostly that way can be far off.", "It would be 25% higher without four-phonon scattering, the same with one isotope of each element, and the same by relaxation times, which treat every collision as resisting the flow. Tunnelling between modes gives 23% of it, or 0.06 W/(m K), which is left out of the shares of the heat above. Our own correction for the longest sound waves, which phono3py's mesh samples poorly, gives 6% of the conductivity. In grains of 100 nm, whose walls scatter every phonon, it is 0.25 W/(m K), or 93% as much. That includes 0.06 W/(m K) of tunnelling, which was calculated again with the walls' scattering added to the modes' widths. Of the heat in those grains, tunnelling aside, half is carried below 17 cm⁻¹ and nine tenths below 47, and the lowest three branches carry 63%. With tunnelling, the conductivity within such a grain is 0.28 W/(m K) along a, 0.20 along b and 0.27 along c. Tunnelling isn't calculated again for the mean values without four-phonon scattering and with one isotope of each element, but is held at 0.06 W/(m K).", "By the fitted force constants, the lowest optical mode at Γ is 22 cm⁻¹, moving the atoms mostly along a, with 54% of its kinetic energy on Cs and 46% on Pb; and the lowest mode of the waves that double the cell, at q = (0, 0, 1/2), is 15 cm⁻¹, moving the atoms mostly along a, with 48% of its kinetic energy on Cs and 43% on Pb. Under 40 cm⁻¹ the fit can be off by tens of cm⁻¹, and can hide a weak instability. A mode can be low because its atoms are heavy, so these shares needn't show which atom is held most loosely.", "At 300 K its phonons are strongly damped. Heat then also shifts their frequencies, which is left out, and can change the value by a third or more.", "A separate calculation of its harmonic spectrum, by frozen waves, found no imaginary mode at its own wavevectors."]}, "run_times": {"this_property": ["Drawing of randomly displaced supercells: 1 s on 4 vCPUs (AMD EPYC).", "r²SCAN single point, 78 runs: from 10 s (40 atoms, 4 k-points) to 67 s (40 atoms, 12 k-points) on 16 vCPUs (Intel Xeon), summing to 27 min.", "r²SCAN single point, 66 runs: from 12 s (24 atoms, 6 k-points) to 56 s (24 atoms, 9 k-points) on 4 vCPUs, summing to 34 min.", "r²SCAN DFPT permittivity and Born charges with their ground state (8 atoms, 5×5×5 k-mesh, 7×7×7 k-mesh for the density and further k-points of its own for the field's response): 5.2 min on 16 vCPUs (Intel Xeon).", "phono3py and FourPhonon, phonon Boltzmann transport with three-phonon scattering and randomly sampled four-phonon processes, after a fit of force constants to given forces (8 atoms, 1,386 three-phonon q-points): 4.7 min on 16 vCPUs (AMD EPYC).", "Together these used 12 vCPU-hours."]}}